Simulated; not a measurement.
{"formula": "Ba5Pd2AlO11", "space_group": "Pnma", "property": "electric field gradients and quadrupole couplings", "method": {"name": "r²SCAN", "program": "dft", "known_error": "In our tests on 74 crystals, none a known magnet or with a U, 83 quadrupole couplings lay typically 10% from the measured ones, but small ones can be far off, and in four salts with nearly degenerate d orbitals Fe's Mössbauer splittings were mostly 1.6 to 3 times too large."}, "notes": ["The gradients are for atoms at rest. Vzz is the tensor's principal value of largest size. A coupling is the size of eQVzz/h, for the isotope's tabulated quadrupole moment Q (Stone, IAEA, INDC(NDS)-0833, 2021). A site's number counts its element's sites in the structure's order.", "The gradients are those of the magnetic state, whose order, uneven filling of the orbitals or slight distortion can give a site a gradient or an asymmetry that the structure's symmetry forbids. Where it makes a site's atoms differ, the largest is given. An NQR line leaves out the hyperfine field of that order, which would split it.", "The remaining notes are on the crystal's structure and ground state.", "Without a U, r²SCAN can turn an insulating oxide or halide with moments into a metal.", "r²SCAN can give a metal moments that are too large, or that the real one lacks, and can choose the wrong order."], "caution": "Some of these results are doubtful; see the notes after them.", "structure": {"cell": {"a": 18.768, "b": 5.758, "c": 11.108}, "sites": [["Ba", "4c", 0.0284, 0.25, 0.1038], ["Ba", "4c", 0.0683, 0.25, 0.4743], ["Ba", "4c", 0.2474, 0.25, 0.8792], ["Ba", "4c", 0.3259, 0.25, 0.5536], ["Ba", "4c", 0.3627, 0.25, 0.1956], ["Pd", "4c", 0.0672, 0.25, 0.7948], ["Pd", "4c", 0.4339, 0.25, 0.7971], ["Al", "4c", 0.1897, 0.25, 0.2453], ["O", "4c", 0.1514, 0.25, 0.6896], ["O", "4c", 0.2299, 0.25, 0.1041], ["O", "4c", 0.2505, 0.25, 0.3625], ["O", "4c", 0.4084, 0.25, 0.9686], ["O", "4c", 0.4702, 0.25, 0.6234], ["O", "8d", 0.0127, 0.0218, 0.6831], ["O", "8d", 0.1022, 0.0131, 0.9033], ["O", "8d", 0.1373, 0.5016, 0.2573]], "relaxed_in": "r²SCAN", "starting_structure": "a guess, made by putting other elements into another crystal's structure, and relaxing or resizing it with learned potentials"}, "values": {"sites": {"Ba1": {"Vzz_1e21_V_per_m2": 4.26, "asymmetry": 0.53, "isotope": "137Ba", "quadrupole_coupling_size_MHz": 24.3, "highest_NQR_line_MHz": 12.7}, "Ba2": {"Vzz_1e21_V_per_m2": 8.46, "asymmetry": 0.4, "isotope": "137Ba", "quadrupole_coupling_size_MHz": 48.3, "highest_NQR_line_MHz": 24.8}, "Ba3": {"Vzz_1e21_V_per_m2": -3.5, "asymmetry": 0.14, "isotope": "137Ba", "quadrupole_coupling_size_MHz": 20.0, "highest_NQR_line_MHz": 10.0}, "Ba4": {"Vzz_1e21_V_per_m2": -19.0, "asymmetry": 0.43, "isotope": "137Ba", "quadrupole_coupling_size_MHz": 109, "highest_NQR_line_MHz": 56.0}, "Ba5": {"Vzz_1e21_V_per_m2": 5.29, "asymmetry": 0.3, "isotope": "137Ba", "quadrupole_coupling_size_MHz": 30.2, "highest_NQR_line_MHz": 15.3}, "Pd1": {"Vzz_1e21_V_per_m2": null}, "Pd2": {"Vzz_1e21_V_per_m2": null}, "Al": {"Vzz_1e21_V_per_m2": -2.0, "asymmetry": 0.62, "Vzz_axis": "at 33° to its shortest bond (to O)", "isotope": "27Al", "quadrupole_coupling_size_MHz": 7.09, "highest_NQR_line_MHz": 2.0}, "O1": {"Vzz_1e21_V_per_m2": 13.4, "asymmetry": 0.04, "isotope": "17O", "quadrupole_coupling_size_MHz": 8.29, "highest_NQR_line_MHz": 2.49}, "O2": {"Vzz_1e21_V_per_m2": -1.39, "asymmetry": 0.56, "isotope": "17O", "quadrupole_coupling_size_MHz": 0.859, "highest_NQR_line_MHz": 0.244}, "O3": {"Vzz_1e21_V_per_m2": -0.63, "asymmetry": 0.68, "isotope": "17O", "quadrupole_coupling_size_MHz": 0.391, "highest_NQR_line_MHz": 0.109}, "O4": {"Vzz_1e21_V_per_m2": 13.7, "asymmetry": 0.14, "isotope": "17O", "quadrupole_coupling_size_MHz": 8.47, "highest_NQR_line_MHz": 2.53}, "O5": {"Vzz_1e21_V_per_m2": -10.2, "asymmetry": 0.18, "isotope": "17O", "quadrupole_coupling_size_MHz": 6.31, "highest_NQR_line_MHz": 1.88}, "O6": {"Vzz_1e21_V_per_m2": -11.7, "asymmetry": 0.49, "isotope": "17O", "quadrupole_coupling_size_MHz": 7.22, "highest_NQR_line_MHz": 2.08}, "O7": {"Vzz_1e21_V_per_m2": 13.7, "asymmetry": 0.43, "isotope": "17O", "quadrupole_coupling_size_MHz": 8.49, "highest_NQR_line_MHz": 2.46}, "O8": {"Vzz_1e21_V_per_m2": 10.3, "asymmetry": 0.1, "isotope": "17O", "quadrupole_coupling_size_MHz": 6.4, "highest_NQR_line_MHz": 1.92}}}, "ground_state": {"method": "r²SCAN", "program": "dft", "energy_above_hull_meV_per_atom": 15, "magnetic_order": "ferromagnetic", "kind_of_order_is_decided_in_this_method": false}, "notes_on_the_results": {"notes": ["In 10²¹ V/m², Vzz comes out as +5.3 (asymmetry 0.00) at Pd1 and −2.45 (asymmetry 0.89) at Pd2. That isn't given as a value, since it's what is left of large parts that cancel, on which our codes have disagreed.", "By Löwdin's projections, Al's p orbital along the axis of Vzz holds 0.46 electrons, and the two across it 0.46 each on average. These counts move charge from anions to cations, so they compare only between sites with like neighbours, and to about 0.03 electron. In our tests an imbalance of under 0.2 electron followed the gradient poorly.", "At Ba1, Ba2, Ba3, Ba4, Ba5, O1, O2, O3, O4, O5, O6, O7 and O8, a coarser mesh of k-points may change the gradient by up to a quarter, or by 0.04 × 10²¹ V/m² where it is small.", "Where the asymmetry is near 1, Vzz's sign and axis say little.", "The remaining notes are on the crystal's structure and ground state.", "The magnetic order is undecided, since the lowest states are too close to rank with confidence.", "The ground state's Fermi level lies about 0.1 eV below a gap of about 1.9 eV, with 4 holes between them for every 76 atoms."]}, "run_times": {"this_property": ["r²SCAN single point with electric field gradients, 2 runs (76 atoms, spin-polarised): 8.9 min (48 k-points) and 10 min (84 k-points) on 16 vCPUs (Intel Xeon).", "r²SCAN single point (76 atoms, 72 k-points, spin-polarised): 18 min on 16 vCPUs (Intel Xeon).", "Together these used 9.8 vCPU-hours."]}}